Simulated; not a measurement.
{"material": "CuZn(110) on TiC(110) (rock salt structure)", "family": "metal films on conducting carbides and nitrides", "design": {"metal": "CuZn(110)", "substrate": "TiC(110)"}, "interface": "CuZn(110) on TiC(110) (rock salt structure)", "metal_structure": "caesium chloride", "model": "A clean film on a clean face, at 0 K. It is strained to a common cell with at least six of its atoms to a layer, and never to a smaller one or a multiple of that, even where the two lattices match, so it usually meets the face at many different sites. The work of adhesion is the work to part them, or twice the metal's surface energy if that is less. The contact angle follows from it by the Young–Dupré equation.", "method": "r²SCAN+rVV10 with PAW at 450 eV, in the DFT code. The learned potential PET-MAD searched for the face's reconstruction and the film's placing, and DFT relaxed the lowest that it found, with the ceramic's lower half held and the film's outer layers rigid. There is no dipole correction. The ceramic's surface energy is that of the lowest reconstruction that PET-MAD found in short searches of the face's smallest cell and of larger ones, by r²SCAN+rVV10, with its own PAW datasets and a smooth cutoff centred on 390 eV. It was relaxed on the slab's top, and the underside's share was taken off, so that the value is for a slab with it on both faces. A longer search might lower it. Each material's crystal, the ceramic's surface energy, the metal's and an insulator's band edges were calculated once beforehand, and aren't among this design's timed runs. The crystals and edges are from the DFT code, and a surface energy whose method isn't given above is from the DFT code.", "check_against_measurements": {"summary": "The work of adhesion was compared with published wetting, mostly read at second hand (Samsonov 1980, Xiao 1996, Nicholas 1998, Frage 2002, and others). Nearly all is of liquid drops, whose works were divided by 0.78, the median ratio of the liquids' measured tensions to the calculated surface energies. Only six pairs on these crystals were scored, too few for a verdict. Changes between Ag, Cu, Co and Ni on TiN were 0.89 J/m² off, against 1.68 for predicting none. The one change of substrate was 2.7 J/m² off, against a single doubtful angle for Co on ZrN, so the least change is supported only for a change of metal. On TiN and TiC, Ag, Cu, Co and Sn came out 0.5 to 1.2 J/m² too high. Pairs that reacted in the laboratory or were disputed were left out, though some are allowed here, such as Co on TiC. The angle was not scored, and the height is unchecked. Those six are all on the rock salt structure. Two that were found later, Cu on Mo₂C and Ag on Ti₂SnC, were missed by 0.1 and 0.2 J/m². The second was calculated to wet fully, so its value is just twice silver's surface energy. The other structures are unchecked, as are films of Sb, Bi and compounds.", "properties": {"work of adhesion": {"bar": "missed, with an error in a change of 1.30 J/m² where at most 0.45 was allowed, on 4 independent changes where 8 were needed", "least_change_taken_as_resolved": "1.5 J/m²"}}}, "warnings": ["The film is perfectly ordered, and none of its elements is let gather at a face. Its contact angle is only formal."], "caution": "Some of these results are doubtful; see the notes after them.", "work_of_adhesion_J_per_m2": null, "work_to_part_J_per_m2": null, "work_to_part_before_sides_relax_J_per_m2": null, "work_to_part_by_PET_MAD_J_per_m2": null, "given_back_as_sides_relax_J_per_m2": null, "contact_angle_degrees": null, "metal_surface_energy_J_per_m2": 1.61, "ceramic_surface_energy_mean_of_both_faces_J_per_m2": 3.45, "first_layer_above_highest_ceramic_atom_angstrom": 1.86, "first_layer_to_nearest_ceramic_atom": {"Cu–C": {"least_angstrom": 1.91, "mean_angstrom": 2.37, "film_atoms": 3, "film_atoms_near_the_least": 2, "near_means_within_angstrom": 0.35}, "Cu–Ti": {"least_angstrom": 2.68, "mean_angstrom": 2.75, "film_atoms": 3, "film_atoms_near_the_least": 3, "near_means_within_angstrom": 0.35}, "Zn–C": {"least_angstrom": 2.05, "mean_angstrom": 2.5, "film_atoms": 3, "film_atoms_near_the_least": 2, "near_means_within_angstrom": 0.35}, "Zn–Ti": {"least_angstrom": 2.67, "mean_angstrom": 2.79, "film_atoms": 3, "film_atoms_near_the_least": 3, "near_means_within_angstrom": 0.35}}, "in_the_top_angstrom_of_a_cell_of_the_bare_face": "1 C and 1 Ti, for the reconstruction under the film", "area_angstrom2": 39.6, "film_principal_strains": [0.0513, 0.0513], "angle_as_laid_between_film_shortest_in_plane_bond_and_face_shortest_repeat_degrees": 15.8, "k_mesh": [5, 4, 1], "crystals": ["CuZn is indexed in Pm-3m, with a = 2.906 Å, as DFT relaxed it. It started from the Crystallography Open Database's entry 9008814, which PET-MAD relaxed first."], "structure_relaxed_by_PET_MAD": {"cell_angstrom": [[3.055, 4.321, 0.0], [-6.111, 4.321, 0.0], [0.0, 0.0, 26.727]], "elements": ["C", "C", "C", "Ti", "Ti", "Ti", "C", "C", "C", "Ti", "Ti", "Ti", "C", "C", "C", "Ti", "Ti", "Ti", "C", "C", "C", "Ti", "Ti", "Ti", "C", "C", "C", "Ti", "Ti", "Ti", "C", "C", "C", "Ti", "Ti", "Ti", "Zn", "Zn", "Zn", "Cu", "Cu", "Cu", "Zn", "Zn", "Zn", "Cu", "Cu", "Cu", "Zn", "Zn", "Zn", "Cu", "Cu", "Cu", "Zn", "Zn", "Zn", "Cu", "Cu", "Cu"], "positions_angstrom": [[-3.056, 6.483, 5.5], [-0.001, 2.162, 5.5], [-3.056, 2.162, 5.5], [-3.055, 4.32, 5.62], [-6.11, 4.32, 5.62], [0.001, 4.32, 5.62], [-1.527, 4.321, 6.951], [-4.583, 4.321, 6.951], [1.528, 4.321, 6.951], [-1.528, 6.481, 6.975], [1.527, 2.16, 6.975], [-1.528, 2.16, 6.975], [-3.055, 6.481, 8.559], [0.0, 2.16, 8.559], [-3.055, 2.16, 8.559], [-3.055, 4.321, 8.559], [0.0, 0.0, 8.559], [0.0, 4.321, 8.559], [-1.53, 4.317, 10.077], [-4.585, 4.322, 10.079], [1.528, 4.32, 10.078], [-1.527, 6.483, 10.041], [1.528, 2.165, 10.052], [-1.526, 2.157, 10.054], [-3.056, 6.483, 11.655], [0.005, 2.16, 11.683], [-3.04, 2.157, 11.653], [-3.052, 4.324, 11.603], [0.01, 0.001, 11.647], [0.001, 4.311, 11.638], [-1.524, 4.348, 13.149], [-4.651, 4.298, 13.208], [1.52, 4.308, 13.15], [-1.498, 6.464, 12.991], [-4.573, 6.52, 13.043], [-1.529, 2.131, 13.05], [2.205, 8.839, 15.108], [-2.167, 7.868, 15.181], [3.059, 6.277, 15.394], [1.587, 4.226, 15.1], [0.325, 6.69, 15.472], [-0.043, 8.77, 14.292], [0.757, 5.209, 17.256], [-0.288, 8.505, 17.055], [-1.164, 11.127, 17.065], [2.077, 7.525, 17.262], [-1.665, 6.188, 17.105], [-2.863, 8.972, 17.262], [1.99, 9.063, 19.172], [-2.083, 7.622, 19.172], [3.009, 6.182, 19.172], [1.481, 4.022, 19.172], [0.463, 6.902, 19.172], [-0.556, 9.783, 19.172], [0.972, 5.462, 21.227], [-0.046, 8.342, 21.227], [-1.065, 11.223, 21.227], [2.5, 7.622, 21.227], [-1.574, 6.182, 21.227], [-2.592, 9.063, 21.227]]}, "structure_relaxed_by_DFT": {"cell_angstrom": [[3.055, 4.321, 0.0], [-6.111, 4.321, 0.0], [0.0, 0.0, 26.727]], "elements": ["C", "C", "C", "Ti", "Ti", "Ti", "C", "C", "C", "Ti", "Ti", "Ti", "C", "C", "C", "Ti", "Ti", "Ti", "C", "C", "C", "Ti", "Ti", "Ti", "C", "C", "C", "Ti", "Ti", "Ti", "C", "C", "C", "Ti", "Ti", "Ti", "Zn", "Zn", "Zn", "Cu", "Cu", "Cu", "Zn", "Zn", "Zn", "Cu", "Cu", "Cu", "Zn", "Zn", "Zn", "Cu", "Cu", "Cu", "Zn", "Zn", "Zn", "Cu", "Cu", "Cu"], "positions_angstrom": [[-3.056, 6.483, 5.5], [-0.001, 2.162, 5.5], [-3.056, 2.162, 5.5], [-3.055, 4.32, 5.62], [-6.11, 4.32, 5.62], [0.001, 4.32, 5.62], [-1.527, 4.321, 6.951], [-4.583, 4.321, 6.951], [1.528, 4.321, 6.951], [-1.528, 6.481, 6.975], [1.527, 2.16, 6.975], [-1.528, 2.16, 6.975], [-3.055, 6.481, 8.559], [0.0, 2.16, 8.559], [-3.055, 2.16, 8.559], [-3.055, 4.321, 8.559], [0.0, 0.0, 8.559], [0.0, 4.321, 8.559], [-1.534, 4.317, 10.052], [-4.584, 4.322, 10.052], [1.526, 4.321, 10.046], [-1.526, 6.482, 10.004], [1.528, 2.16, 10.023], [-1.522, 2.155, 10.022], [-3.055, 6.483, 11.625], [0.005, 2.163, 11.649], [-3.041, 2.158, 11.622], [-3.042, 4.326, 11.567], [0.016, 0.001, 11.594], [0.005, 4.309, 11.586], [-1.527, 4.355, 13.105], [-4.663, 4.297, 13.178], [1.527, 4.307, 13.103], [-1.499, 6.465, 12.963], [-4.576, 6.527, 13.023], [-1.532, 2.121, 13.021], [2.224, 8.839, 15.024], [-2.176, 7.874, 15.13], [3.036, 6.275, 15.342], [1.575, 4.23, 15.04], [0.339, 6.709, 15.411], [-0.049, 8.806, 14.272], [0.787, 5.24, 17.185], [-0.278, 8.486, 17.01], [-1.127, 11.145, 16.957], [2.118, 7.57, 17.192], [-1.65, 6.158, 17.021], [-2.832, 8.992, 17.194], [1.981, 9.066, 19.079], [-2.093, 7.626, 19.079], [2.999, 6.186, 19.079], [1.472, 4.026, 19.079], [0.453, 6.906, 19.079], [-0.565, 9.787, 19.079], [0.962, 5.466, 21.134], [-0.056, 8.346, 21.134], [-1.074, 11.227, 21.134], [2.49, 7.626, 21.134], [-1.584, 6.186, 21.134], [-2.602, 9.066, 21.134]]}, "notes_on_the_results": {"warnings": ["The film wasn't laid on the reconstruction whose surface energy is given, but on a costlier one. On the lower one its height, its structure and any barrier could differ a good deal."], "why_null": "Values of work_of_adhesion_J_per_m2, work_to_part_J_per_m2, work_to_part_before_sides_relax_J_per_m2, work_to_part_by_PET_MAD_J_per_m2, given_back_as_sides_relax_J_per_m2 and contact_angle_degrees that aren't known to be sound are left out."}, "run_times": ["search of a film's placings with PET-MAD (60 atoms): 71 s on 16 vCPUs (AMD EPYC).", "r²SCAN+rVV10 relaxation of a slab, 5 runs (24 to 60 atoms): 40 to 848 s each on 16 vCPUs (AMD EPYC, Intel Xeon)."]}